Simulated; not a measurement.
{"series": "Core levels after adsorption of the compounds SiX4 on bare Ir(111)", "what_changes": "the ligands", "about": "These values are gathered from the members' own records, and the series may have further members that aren't given here. A pair of members is compared in the methods that have both. The methods disagree on it if two put it in opposite orders, each by more than any stated margin, and it's otherwise too close to tell if one is within that margin. Signs are counted likewise. A percentage is null where the mean size is within the margin. Agreement between methods doesn't show that they're right.", "quantities": [{"quantity": "Si 2p3/2 binding energy from the Fermi level, in eV", "methods_and_checks": ["Plane-wave PAW DFT in VASP 6.6.1, as the difference of total energies with and without a core hole, corrected on a surface for the hole's periodic images. Each functional takes the same structure, which r²SCAN+rVV10 in our DFT code relaxed, mostly from a learned potential's proposal. Each element's binding energies are tied to one measured line, so the functionals' agreement on their size shows little, and it's their changes between members that test them. The runs have a frozen core, and on our test molecules r²SCAN's 2p shifts of Al, Si, P and S were on average 6 to 7% larger than all-electron PySCF's, by up to 0.6 eV, and some metals' were off by as large a share or more. A small shift whose initial- and final-state parts nearly cancel can be off by a larger one. A member with unlike atoms of an element gives the sort that its note names. Unless the quantity names an element, that atom can be of another element from one member to the next, as the one that binds comes first. Outside metals each face has its own zero, its vacuum level, so a change of binding energy between faces includes that of their potentials, and spectra wouldn't show it as it stands. Members can differ in their site and coverage, and their own records have the known errors."], "members": [{"member": "SiCl4", "note": "2p3/2 of Si in SiCl4, bonded to 4 Cl, and to Ir of the surface; its sort is unchecked against measurements", "r²SCAN": 101.48, "RPBE": 101.4, "PBEsol": 101.42}, {"member": "SiBr4", "note": "2p3/2 of Si in SiBr4, bonded to 4 Br, and to Ir of the surface; its sort is unchecked against measurements", "r²SCAN": 101.12, "RPBE": 101.05, "PBEsol": 101.12}, {"member": "Si(OEt)4", "note": "2p3/2 of Si in Si(OEt)4, bonded to 4 O; its sort is unchecked against measurements", "r²SCAN": 102.54, "RPBE": 102.43, "PBEsol": 102.29}], "agreement": {"margin": 0.1, "all methods": {"on_each_member's_sign": {"agree": 3, "disagree": 0}, "on_each_pair's_order": {"agree": 3, "disagree": 0}}, "RPBE against r²SCAN": {"on_each_member's_sign": {"agree": 3, "disagree": 0}, "on_each_pair's_order": {"agree": 3, "disagree": 0}, "mean_difference": -0.0867, "mean_absolute_difference_as_percent_of_the_mean_size": 0.1, "mean_absolute_difference_in_changes_between_members_as_percent_of_their_mean_size": 2.8}, "PBEsol against r²SCAN": {"on_each_member's_sign": {"agree": 3, "disagree": 0}, "on_each_pair's_order": {"agree": 3, "disagree": 0}, "mean_difference": -0.103, "mean_absolute_difference_as_percent_of_the_mean_size": 0.1, "mean_absolute_difference_in_changes_between_members_as_percent_of_their_mean_size": 17.6}}}, {"quantity": "shift of the named atom's line from the free molecule's, in eV", "methods_and_checks": ["Plane-wave PAW DFT in VASP 6.6.1, as the difference of total energies with and without a core hole, corrected on a surface for the hole's periodic images. Each functional takes the same structure, which r²SCAN+rVV10 in our DFT code relaxed, mostly from a learned potential's proposal. Each element's binding energies are tied to one measured line, so the functionals' agreement on their size shows little, and it's their changes between members that test them. The runs have a frozen core, and on our test molecules r²SCAN's 2p shifts of Al, Si, P and S were on average 6 to 7% larger than all-electron PySCF's, by up to 0.6 eV, and some metals' were off by as large a share or more. A small shift whose initial- and final-state parts nearly cancel can be off by a larger one. A member with unlike atoms of an element gives the sort that its note names. Unless the quantity names an element, that atom can be of another element from one member to the next, as the one that binds comes first. Outside metals each face has its own zero, its vacuum level, so a change of binding energy between faces includes that of their potentials, and spectra wouldn't show it as it stands. Members can differ in their site and coverage, and their own records have the known errors."], "members": [{"member": "SiCl4", "note": "2p3/2 of Si in SiCl4, bonded to 4 Cl, and to Ir of the surface; counted from free SiCl4's Si bonded to 4 Cl; its sort is unchecked against measurements", "r²SCAN": -3.16, "RPBE": -3.16, "PBEsol": -2.92}, {"member": "SiBr4", "note": "2p3/2 of Si in SiBr4, bonded to 4 Br, and to Ir of the surface; counted from free SiBr4's Si bonded to 4 Br; its sort is unchecked against measurements", "r²SCAN": -2.97, "RPBE": -2.92, "PBEsol": -2.72}, {"member": "Si(OEt)4", "note": "2p3/2 of Si in Si(OEt)4, bonded to 4 O; counted from free Si(OEt)4's Si bonded to 4 O; its sort is unchecked against measurements", "r²SCAN": 0.6, "RPBE": 0.47, "PBEsol": 0.57}], "agreement": {"margin": 0.1, "all methods": {"on_each_member's_sign": {"agree": 3, "disagree": 0}, "on_each_pair's_order": {"agree": 3, "disagree": 0}}, "RPBE against r²SCAN": {"on_each_member's_sign": {"agree": 3, "disagree": 0}, "on_each_pair's_order": {"agree": 3, "disagree": 0}, "mean_difference": -0.0267, "mean_absolute_difference_as_percent_of_the_mean_size": 2.7, "mean_absolute_difference_in_changes_between_members_as_percent_of_their_mean_size": 4.8}, "PBEsol against r²SCAN": {"on_each_member's_sign": {"agree": 3, "disagree": 0}, "on_each_pair's_order": {"agree": 3, "disagree": 0}, "mean_difference": 0.153, "mean_absolute_difference_as_percent_of_the_mean_size": 7.7, "mean_absolute_difference_in_changes_between_members_as_percent_of_their_mean_size": 7.4}}}, {"quantity": "shift from the substrate's own line, of a surface atom that the species has changed, in eV", "methods_and_checks": ["Plane-wave PAW DFT in VASP 6.6.1, as the difference of total energies with and without a core hole, corrected on a surface for the hole's periodic images. Each functional takes the same structure, which r²SCAN+rVV10 in our DFT code relaxed, mostly from a learned potential's proposal. Each element's binding energies are tied to one measured line, so the functionals' agreement on their size shows little, and it's their changes between members that test them. The runs have a frozen core, and on our test molecules r²SCAN's 2p shifts of Al, Si, P and S were on average 6 to 7% larger than all-electron PySCF's, by up to 0.6 eV, and some metals' were off by as large a share or more. A small shift whose initial- and final-state parts nearly cancel can be off by a larger one. A member with unlike atoms of an element gives the sort that its note names. Unless the quantity names an element, that atom can be of another element from one member to the next, as the one that binds comes first. Outside metals each face has its own zero, its vacuum level, so a change of binding energy between faces includes that of their potentials, and spectra wouldn't show it as it stands. Members can differ in their site and coverage, and their own records have the known errors."], "members": [{"member": "SiCl4", "note": "4f7/2 of surface Ir bonded to 9 Ir, and to Si of the species; its sort is unchecked against measurements", "r²SCAN": -0.28, "RPBE": -0.29, "PBEsol": -0.3}, {"member": "SiBr4", "note": "4f7/2 of surface Ir bonded to 9 Ir, and to Si of the species; its sort is unchecked against measurements", "r²SCAN": -0.31, "RPBE": -0.31, "PBEsol": -0.32}, {"member": "Si(OEt)4", "note": "4f7/2 of surface Ir bonded to 9 Ir, and to O of the species; its sort is unchecked against measurements", "r²SCAN": -0.33, "RPBE": -0.34, "PBEsol": -0.32}], "agreement": {"margin": 0.1, "all methods": {"on_each_member's_sign": {"agree": 3, "disagree": 0}, "on_each_pair's_order": {"agree": 0, "disagree": 0, "too_close_to_tell": 3}}, "RPBE against r²SCAN": {"on_each_member's_sign": {"agree": 3, "disagree": 0}, "on_each_pair's_order": {"agree": 0, "disagree": 0, "too_close_to_tell": 3}, "mean_difference": -0.00667, "mean_absolute_difference_as_percent_of_the_mean_size": 2.2, "mean_absolute_difference_in_changes_between_members_as_percent_of_their_mean_size": null}, "PBEsol against r²SCAN": {"on_each_member's_sign": {"agree": 3, "disagree": 0}, "on_each_pair's_order": {"agree": 0, "disagree": 0, "too_close_to_tell": 3}, "mean_difference": -0.00667, "mean_absolute_difference_as_percent_of_the_mean_size": 4.3, "mean_absolute_difference_in_changes_between_members_as_percent_of_their_mean_size": null}}}]}